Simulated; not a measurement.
{"formula": "Ba4Sr3Mg", "space_group": "P4/mmm", "property": "plasma frequency and Fermi velocity", "method": {"name": "r²SCAN", "program": "The DFT code and BoltzTraP2 26.3.1", "known_error": "In our tests on 28 metals, its plasma frequencies missed the measured ones by 13% in the median and were mostly too high, most of all in the magnets Fe and FeSn, at 1.7 and 2.6 times the measured."}, "notes": ["BoltzTraP2 interpolated the bands from 344 irreducible k-points. The sums over the Fermi surface are at 300 K, without spin–orbit coupling. The plasma frequency is Drude's, unscreened. All electrons are taken to have one mean free path λ, which isn't calculated. Correlations that make electrons heavier are left out.", "These are the figures of the magnetic order that is given, and can change much with that order."], "caution": "Some of these results are doubtful; see the notes after them.", "values": {"plasma_frequency_eV": 1.84, "rms_fermi_velocity_1e5_m_per_s": 3.11, "resistivity_times_mean_free_path_1e-16_ohm_m2": 49.5, "lowest_plasma_frequency_eV": 1.09, "highest_plasma_frequency_eV": 2.12, "resistivity_times_mean_free_path_along_best_axis_1e-16_ohm_m2": 37.7, "resistivity_times_mean_free_path_along_worst_axis_1e-16_ohm_m2": 132}, "structure": {"cell": {"a": 4.305, "c": 24.77}, "sites": [["Ba", "2g", 0, 0, 0.1369], ["Ba", "2g", 0, 0, 0.4115], ["Sr", "1c", 0.5, 0.5, 0], ["Sr", "2h", 0.5, 0.5, 0.2716], ["Mg", "1d", 0.5, 0.5, 0.5]], "relaxed_in": "r²SCAN", "starting_structure": "a calculated one from the Alexandria database"}, "ground_state": {"method": "r²SCAN", "program": "dft", "energy_above_hull_meV_per_atom": 16, "magnetic_order": "ferrimagnetic", "kind_of_order_is_decided_in_this_method": false}, "notes_on_the_results": {"notes": ["Those differ slightly, which adds to the error of any difference between the runs, and can by itself fail a check.", "The plasma frequency is 2.12 eV in the ab plane and 1.09 along c, with a root mean square of 1.84.", "The resistivity times λ is 37.7 × 10⁻¹⁶ Ω m² in the ab plane and 132 along c, with a harmonic mean of 49.5.", "The mean plasma frequency is 1.36 eV for the majority spin and 1.24 eV for the minority spin, which add in squares. In these sums the two spins have 0.33 and 0.44 states per eV and atom, with root-mean-square velocities of 3.52 and 2.77 × 10⁵ m/s. With one relaxation time, the current's spin polarisation is 9%, in favour of the majority spin.", "The remaining notes are on the crystal's structure and ground state.", "The magnetic order is undecided, since a rougher run with opposed spins, which are slight within the atomic spheres, ended near or below parallel spins and wasn't followed up. DFT often gives a metal weak moments that the real one lacks, so this one's may not be real."]}, "run_times": {"this_property": ["r²SCAN single point with band energies, 8 runs (8 atoms, 196 k-points, spin-polarised): from 46 s (bands at 30 k-points) to 91 s (bands at 344 k-points) on 16 vCPUs (AMD EPYC), summing to 8.2 min.", "r²SCAN single point with band energies, 7 runs (8 atoms, 196 k-points, spin-polarised): from 89 s to 4.3 min (both of those: bands at 30 k-points) on 16 vCPUs (AMD EPYC), summing to 19 min.", "r²SCAN single point with band energies, 4 runs (8 atoms, 196 k-points, spin-polarised): from 2.3 min to 3.2 min (both of those: bands at 320 k-points) on 32 vCPUs, summing to 11 min.", "BoltzTraP2, band interpolation and Boltzmann transport, 4 runs (8 atoms): from 5 s (17 bands, 30 irreducible k-points) to 7 s (18 bands, 144 irreducible k-points) on 4 vCPUs (AMD EPYC), summing to 23 s.", "Together these used 13 vCPU-hours."]}}